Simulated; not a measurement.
{"fragment": "Al(acac)Cl", "formula": "AlC5H7O2Cl", "abbreviations": {"acac": "acetylacetonate, C5H7O2"}, "face": "θ-CuAl₂(101)", "about": "Part of a network of reactions for the thermal atomic layer deposition of CuAl2 on itself. The slab was cut from the crystal at rev-vdW-DF2's lattice (a = 6.044, c = 4.870 Å), and is 6.3 Å thick, with its lowest 42% of atoms held and Al and Cu outermost. In rev-vdW-DF2 its surface energy is 20% above that of the lowest face that was tried, (001), at chemical potentials midway between those of the film's equilibria with its two neighbouring solids. In rev-vdW-DF2's tests of this slab with Cl, CO and an adatom, a finer k-mesh than the energies' moved an energy of adsorption by up to 0.03 eV (2.5%), a wider cell (where the site was the same) by 0.01 eV (1.1%), and more held layers by 0.11 eV (10.4%), where the percentages are of those energies' mean size. By rev-vdW-DF2's static energies this ending would take up more Al even at the film's Al-poor limit, so a lone fragment here binds to a face that would probably be partly covered. The film is taken to be this form of the crystal, though it may grow in another, or be amorphous.", "method": "Plane-wave PAW DFT. rev-vdW-DF2 made the structures and vibrations, from starts that learned potentials proposed, and r²SCAN+rVV10, optB88-vdW and RPBE are single points on those structures. optB88-vdW is close kin to rev-vdW-DF2, so their agreement shows little, and RPBE has no dispersion, so it binds large fragments too weakly. A star marks what is adsorbed. Each fragment is alone in its cell on a clean face, where a film that grows is crowded and rough. Energies are electronic, with no zero-point energy unless they say so. The slab is Al48Cu24, with its lowest 30 atoms held, in a cell of 1.41 nm² by 25 Å, with a dipole correction. Its k-mesh is 2×2 shifted for structures and 3×3 shifted for energies, which are extrapolated from a Gaussian smearing of 0.2 eV. Each energy had a search for lower electronic states. rev-vdW-DF2's also tested for a magnet, and the other methods have spin only where it found one. Free molecules and solids were relaxed in rev-vdW-DF2 too, in cells and meshes of their own, and each method has one cutoff for them and the slab. Atoms count as bonded within 1.22 times the sum of their covalent radii plus 0.1 Å, and hollows of different stacking aren't told apart. Wavenumbers are with the slab held still, so by the reduced mass the stretch of a bond to one of its atoms is too low, by up to about half where that atom is much the lighter.", "search": "The learned potential PET-MAD relaxed 112 starts, which were made by docking it at random sites. It then tried 96 changes to the lowest. Another learned potential relaxed 144 more starts. DFT relaxed 5 of the proposed structures.", "known_errors": ["Against 9 binding energies of H, O and small molecules on Ru, Rh and Ir, derived from measurements, the mean absolute error was 0.33 eV (29% of the mean size) in rev-vdW-DF2, 0.49 (43%) in r²SCAN+rVV10, 0.33 (29%) in optB88-vdW and 0.29 (25%) in RPBE. In rev-vdW-DF2, all of them were too strong. RPBE's error is mostly that of NH₃ and two alkanes, which it binds too weakly or not at all. In rev-vdW-DF2, 7 differences between them of over 0.2 eV (0.61 on average) were 25% off, and 100% had the right sign. So rev-vdW-DF2 missed our pass mark (0.2 eV and 25%, with differences under 50% off and 85% right in sign). Trends between faces are barely tested. No measured case had a halogen, a precursor or a large ligand, or was on Mo or a compound.", "In all 26 whole reactions that were checked against tabulated enthalpies (of metal halides, carbonyls and RuO₄), all four methods put the way from the gaseous precursor to the film too far uphill, by a mean 1.6 to 1.9 eV a molecule (47% to 57% of the mean size). Their spread doesn't show this error, and how it's shared among the steps is unknown.", "A random 75 early fragments were searched again, about three times as hard and from another seed. In rev-vdW-DF2 that found a state over 0.1 eV lower (3% of a mean formation energy) in 6 of them, by at most 0.8 eV. The larger ones among them had had about 50 to 65 starts on PET-MAD, where later ones have 112."], "first_starts_that_became_something_else_on_PET-MAD": {"Al(acac)* + Cl*": 3}, "formation_energy_eV": {"reaction": "Al(solid) + 5 CH4(g) + 2 H2O(g) + HCl(g) → Al(acac)Cl* + 9 H2(g)", "rev-vdW-DF2": 1.09, "r²SCAN+rVV10": 1.47, "optB88-vdW": 0.6, "RPBE": 3.68, "range": "3.08 eV, 180% of their mean size (0.87 eV without RPBE)", "signs": "agree"}, "in_rev-vdW-DF2": {"bonded": "Al to 2 Al and 1 Cu; O to 1 Al (×2); C to 1 Al", "bonds_to_the_slab_Å": {"Al1–Cu(s)": [2.37], "Al1–Al(s)": [2.94, 2.96], "O7–Al(s)": [1.93], "C10–Al(s)": [2.11], "O15–Al(s)": [1.93]}, "own_bonds_Å": {"C2–C6": 1.49, "Al1–O7": 1.85, "C6–O7": 1.41, "C6–C8": 1.35, "C8–C10": 1.49, "C10–C11": 1.52, "Al1–O15": 1.83, "C10–O15": 1.48, "Al1–Cl16": 2.12}, "bader_charge_e": -1.05, "bader_charges_e": {"Al1": 2.26, "C2": 0.04, "C6": 0.39, "O7": -1.46, "C8": -0.05, "C10": -0.11, "C11": 0.03, "O15": -1.43, "Cl16": -0.82}, "work_function_eV": {"clean": 4.6, "with_it": 4.51}, "d_band_centre_of_the_bonded_atoms_when_clean_eV": -3.3, "largest_move_of_a_slab_atom_Å": 0.39, "poses_and_their_eV_above_it_on_the_structures_mesh": [["Al to 2 Al and 1 Cu; O to 1 Al (×2); C to 1 Al", 0.0], ["Al to 2 Al and 1 Cu; O to 1 Al (×2); C to 1 Al", 0.13], ["Al to 2 Al and 1 Cu; C to 1 Al; C to 1 Cu; O to 1 Al", 0.22], ["Al to 1 Al and 1 Cu; O to 1 Al", 0.29], ["Al to 3 Al and 1 Cu; C to 1 Cu; O to 1 Al (×2)", 0.3]], "structure_Å": "Al1 0.00 0.00 1.80; C2 -2.92 2.41 3.22; H3 -3.01 3.27 2.53; H4 -3.90 2.22 3.67; H5 -2.21 2.71 4.01; C6 -2.41 1.21 2.50; O7 -1.17 1.43 1.88; C8 -3.01 0.01 2.45; H9 -3.97 -0.06 2.97; C10 -2.63 -1.26 1.77; C11 -2.92 -2.47 2.65; H12 -3.99 -2.51 2.92; H13 -2.33 -2.43 3.58; H14 -2.67 -3.41 2.13; O15 -1.21 -1.30 1.38; Cl16 0.96 -0.27 3.67; Al(s) -0.60 -1.91 -0.35; Cu(s) 0.75 0.43 -0.41; Al(s) -0.93 2.27 0.16; Al(s) -3.74 -1.28 -0.02"}, "run_times": ["a search for a fragment's poses with the learned potential PET-MAD (88 atoms): 960 s on 16 vCPUs (AMD EPYC).", "relaxations with a learned potential, and not DFT (88 atoms): 20 s on one shared H100.", "rev-vdW-DF2 relaxation of a slab, 6 runs (72 to 88 atoms): 53 to 472 s each on 16 vCPUs (AMD EPYC, Intel Xeon).", "rev-vdW-DF2 single point on a slab, with a search for lower electronic states, 3 runs (72 to 88 atoms): 18 to 350 s each on 16 vCPUs (AMD EPYC, Intel Xeon).", "r²SCAN+rVV10 single point on a slab, with a search for lower electronic states, 2 runs (72 to 88 atoms): 149 to 322 s each on 16 vCPUs (AMD EPYC, Intel Xeon).", "optB88-vdW single point on a slab, with a search for lower electronic states, 2 runs (72 to 88 atoms): 32 to 131 s each on 16 vCPUs (Intel Xeon).", "RPBE single point on a slab, with a search for lower electronic states, 2 runs (72 to 88 atoms): 27 to 157 s each on 16 vCPUs (AMD EPYC, Intel Xeon).", "rev-vdW-DF2 force constants of an adsorbate by finite differences in the DFT code, 3 runs (88 atoms): 414 to 1,113 s each on 16 vCPUs (AMD EPYC, Intel Xeon)."]}